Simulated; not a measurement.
{"film": "Ni", "face": "Ni(111)", "precursor": "Ni(acac)2", "co_reactants": ["O2", "NH3"], "abbreviations": {"Hacac": "acetylacetone (enol), C5H8O2", "acac": "acetylacetonate, C5H7O2"}, "about": "A calculated cycle of thermal atomic layer deposition (ALD), in growth on one face of the film itself, so it says nothing of nucleation on another material. Its values are calculated, and use a measurement only where they say so. The precursor and the process may never have been tried, and volatility wasn't calculated. * marks an adsorbed species, (g) a gas and (s) a solid. Formulas show which atoms are joined, and no multiple bonds.", "caveat": "In rev-vdW-DF2's tests of this slab with Cl, CO and an adatom, a finer k-mesh than the energies' moved an energy of adsorption by up to 0.01 eV (0.8%), a wider cell (where the site was the same) by 0.007 eV (0.4%), and more held layers by 0.01 eV (0.6%), where the percentages are of those energies' mean size. r²SCAN+rVV10 makes the clean slab a stronger magnet than rev-vdW-DF2 does (0.81 μB an atom against 0.65), and can stand apart on it: counted from CH₄ and H₂, it puts a C atom 0.48 eV higher, against at most 0.13 on the pure metals without spin.", "series": ["Thermal ALD on Ni(111) with O2 and then NH3, in which the metal's precursor changes", "Thermal ALD on Ni(111) from Ni(acac)2, in which the co-reactant changes", "Thermal ALD from Ni(acac)2 and O2 and then NH3, in which the film or its face changes"], "conditions": "Ni(acac)2 at 10 Pa for 2 s, then O2 at 100 Pa for 10 s, then NH3 at 100 Pa for 10 s, each followed by 5 s in vacuum.", "method": {"slab": "The slab was cut from the crystal at rev-vdW-DF2's lattice (a = 3.497 Å), and is 6.1 Å thick, with its lowest 50% of atoms held. It's a magnet in rev-vdW-DF2, with up to 0.7 μB on an atom, and the learned potentials that proposed its structures take no spin.", "dft": "Plane-wave PAW DFT in our DFT code. Each adsorbed fragment and each step was calculated alone on a slab about 11 to 14 Å wide. Learned potentials proposed poses and paths, and rev-vdW-DF2 gave the structures and the adsorbates' harmonic vibrations. r²SCAN+rVV10, optB88-vdW and RPBE are single points on those. optB88-vdW is close kin to rev-vdW-DF2, so their agreement shows little. RPBE has no dispersion, and can leave a molecule unbound on those structures, which acts as a false barrier to its landing, so its kinetics means little for bulky precursors.", "network": "The steps were listed by rule: the loss of each ligand, the scissions of small fragments, chosen transfers of H and of ligands, and the ways to volatile products. A step outside that list may be faster. A metal complex or silane that any of our cycles doses is taken only in the pose in which it lands, even where a step makes it on the face. Some have a form that is lower by 0.2 to about 2 eV, so such a step can be far too slow. A larger ligand breaks down only by the one or two routes that a rough search with the learned potential PET-MAD found easiest, and takes H in one order. That choice matters: for one Ru precursor, adding other cycles' carbon fragments cut the growth 7 to 600 times, and the precursor's own deposition thousands of times.", "rates": "Harmonic transition-state theory, on the adsorbates' own modes less a saddle's lowest, with those under 50 cm⁻¹ raised to that, and ideal gases with their full entropy. There's no tunnelling, and equivalent paths count once. Diffusion and a molecule's landing in its adsorbed state are assumed to have no barrier. An atom joins or leaves a solid, with no barrier, as a bare adatom. On a flat face a lone one usually lies well above the solid, so the last ligand may leave more easily at a real step or island. A metal atom can also do so with one of the face's O, as at a kink, and in a further run with one halogen. Either can give etching, which may or may not be real. Where DFT's layers of a compound film's own elements, or of Al or Zn, gather into islands, atoms also pass straight between those and the solids, which can speed etching as well as growth, though a step's values are a lone adatom's. Other atoms first have to leave theirs.", "simulation": "Our own mean-field rate equations, with 15 sites a nm² and nothing fitted to measurements, ran from the clean face for up to 100 cycles. Residues can go on building up for thousands, so even a growth that isn't marked as still changing may later fall, or stop. By-products never return, one with a metal, Si or B but no C or H leaves no faster than its vapour pressure in that functional allows (where it isn't also a reactant, and the calculated solids and 100 Pa of O2 can make it up; RPBE's is often many powers of ten above the others', and can give false etching), and the face keeps its structure. In a cycle, residues stay on top and block the face, and a solid that their chemical potentials favour is only noted. The precursor was also run by itself, on the steps that all its cycles on this face share, and once more with its metal's carbides, nitrides, oxides and phosphides free to grow and one atomic layer of the film within reach. Any carbon of its own can also become graphite, with no barrier, in a third such run, and in no other. In those three its own O, and its N except on a nitride, are crowded as its other fragments are. No other solid has a surface of its own, so the model can miss the growth of an oxide that ends a real window. The cycles ended sooner only where they repeated exactly, or were very slow to integrate. Any others are marked as still changing if their deposit varied by over 5% plus 0.005 atoms a nm² in the last 30, unless they swing. A swing's mean can depend on the time steps. Bare foreign adatoms that are under 1e-20 a site name no solid, unless the face also holds islands of them, or bare carbon chains.", "crowding": "A fragment's binding weakens as in DFT's layers of it, or of one with the same two or more atoms other than H, and steeply beyond the densest, which a small cell can make too sharp for a large ligand. Any other, and NH3, is raised by the layer's spreading pressure times its van der Waals footprint, and if it's volatile by at most its binding. Any attraction in DFT's layers is left out, unless single atoms gather into islands. A gas with a calculated vapour pressure counts as volatile above 1e-4 Pa, a sharp switch that can itself start or stop the growth. Only this cycle's own layers lend their curves, so another cycle on this face may crowd the same fragment differently. A molecule that may lie on top of the layer takes almost no room, so one that evaporates slowly can pile up past a layer. A metal complex's saddle is raised as its reactants are, and any other by the mean of its two sides. There are no hydrogen bonds between unlike species, so NH3 and H2O are hindered too much. In 5678 of our rev-vdW-DF2 calculations of a fragment or a saddle in a layer of another, made after this rule was chosen, the mean rise was 0.52 eV, and 0.80 eV by this rule, whose mean error was 0.50 eV (77% of the rises' mean size). 40% of those layers were of O, CO, Cl or F, and 75% on pure metals. A full layer can jam, since a step's products need their whole size in it, which can give a false lack of growth. Growth can be very sensitive to those sizes: making one residue 7% smaller cut one cycle's a hundredfold, and giving fragments that differ only in H their own sizes, in place of one, moved some onsets by over 200 K, in several functionals alike. The model also assumes that H crowds only H, that bare metal atoms crowd only each other, that a co-reactant's own O, N, halogen, Si, B, Al or Zn species crowd only each other (but for O beside a halide or oxide precursor), and that all the rest crowd each other. In DFT's layers those groups do crowd each other. The assumption stands in for a real layer's defects and for reactions on top of it, so the groups' amounts can add up to more than a real face holds. One further run has a single group. Where a layer was calculated in two cells, and its lone fragment binds more strongly in the wider one than in the narrower, that gain is left out, as is any smaller repulsion."}, "checks_against_measurements": ["This model missed our pass mark against published processes (70% of each outcome right, and temperatures within 50 K, better than guessing their median and 75% in order). So did an earlier version, whose cases guided its changes. It ran at its own doses, on flat faces, and is fitted to no case, but wasn't built blind to any. Growth counted, self-limited or not, at any temperature that the paper tried, unless one foreign solid stayed favoured. The figures are rev-vdW-DF2's. Its new cases are too few for a pass. Of 6 processes that grew the metal, it grew it in 3, but all of those are just old cases with one more dose. In 6 that grew an oxide or a nitride, it grew no metal, but nothing else either. For 7 precursors, its temperatures of decomposition were a mean 219 K from the published ones (42% of the absolute temperature; +162 K with its sign), or 120 K (23%; +40 K) if their carbon can become graphite, against 85 K for guessing their median. Many of the published ones are only upper bounds, and one is disputed. On the old cases, which are no test of the changes, it grew the metal in 19 of the 24 that did (RPBE in 4, and rev-vdW-DF2 in 2 if every adsorbate crowds every other), and wrongly in 3 of the 11 that didn't. It was off by 78 K (16%; +58 K) in 18 lowest reported temperatures of growth, against 47 K for guessing, and by 267 K (50%; +255 K) in 8 of decomposition, or 126 K (24%; +37 K) with graphite, against 86 K. Temperatures outside 50 to 650 °C count as those ends, and without graphite 9 of the 15 precursors didn't decompose below 650 °C. Most of the processes that grew the metal burn the ligands of Ru, Rh or Ir, and none confirms the model's growth from a chloride, or of a silicide or an aluminide.", "The model also missed our pass mark on published processes for Co, Cu, Ni, Pt, W and four nitrides, with no silicide or aluminide among them. They were listed beforehand, but the model was then changed after runs on closely related cycles, and a few weren't calculated. In rev-vdW-DF2 it grew the metal in 13 of 15 that did (7 if every adsorbate crowds every other, and 4 in RPBE), though two of those were only a Cu precursor's own decomposition. The count stayed at 13 until more of nitrogen's steps were added, which made it 14, but that came after these results had been seen, so the gain is no test. It grew the metal in just 2 of 12 more that had been set aside as poorer tests. It grew a conducting nitride in 2 of 10 that did, and only from 450 °C. Of 28 that gave an oxide, another nitride or nothing, it wrongly grew the conductor in 11 (4 with that crowding), and nothing in 14. With O₂ or O₃ as the only co-reactant, all 12 processes of Co, Cu, Ni and W really gave oxides, but it gave the metal in 7. It was off by a mean 122 K (23% of the absolute temperature; +89 K with its sign) in 11 lowest reported temperatures of growth, most of all on the nitrides, against 79 K for guessing their median. In 11 temperatures of decomposition, many only bounds and none on Cu or Ni, it was off by 264 K (51%; +264 K), or 135 K (26%; +84 K) with graphite, against 66 K. Those figures count as 650 °C the 2 that didn't grow below that, and the 7 that didn't decompose (1 with graphite).", "Against the tabulated enthalpies of 26 whole reactions of 12 precursors (halides, carbonyls and RuO₄), for each molecule of precursor, the mean absolute error was 1.57 eV (47% of the mean size) in rev-vdW-DF2, 1.59 (47%) in r²SCAN+rVV10, 1.94 (57%) in optB88-vdW and 1.76 (52%) in RPBE. Every one was too far uphill in every method, so the methods' spread doesn't show this error. VASP repeated three of them in all but RPBE, and was a further 0.05 to 0.36 eV uphill (2% to 13% of the error). In rev-vdW-DF2, 93 differences between them of over 0.3 eV (5.1 on average) were 15% off, and 95% had the right sign. So rev-vdW-DF2 missed our pass mark (0.5 eV and 15%). For 3 that burn two precursors' ligands, the mean absolute error was 5.53 eV (8.9% of the mean size) in rev-vdW-DF2, 4.46 (7.1%) in r²SCAN+rVV10, 5.67 (9.1%) in optB88-vdW and 4.88 (7.8%) in RPBE. So rev-vdW-DF2 missed our pass mark (the same).", "Against 15 barriers of small molecules on Ru, Rh, Ir and NiAl, derived from measurements (three are those of functionals that match molecular beams, one of them RPBE), the mean absolute error was 0.41 eV (46% of the mean size) in rev-vdW-DF2, 0.50 (55%) in r²SCAN+rVV10, 0.35 (39%) in optB88-vdW and 0.16 (18%) in RPBE. On average rev-vdW-DF2 put the 7 from the gas 0.56 eV (77%) too low, the 5 splittings on the surface 0.29 eV (31%) too low and the 3 recombinations 0.28 eV (22%) too high. In rev-vdW-DF2, 29 differences between them of over 0.2 eV (0.87 on average) were 58% off, and 86% had the right sign. So rev-vdW-DF2 missed our pass mark (0.2 eV and 25%, with differences under 50% off and 85% right in sign). RPBE met it. Trends between faces are barely tested. No measured case had a halogen, a precursor or a large ligand, or was on Mo or a silicide.", "Against 9 binding energies of H, O and small molecules on Ru, Rh and Ir, derived from measurements, the mean absolute error was 0.33 eV (29% of the mean size) in rev-vdW-DF2, 0.49 (43%) in r²SCAN+rVV10, 0.33 (29%) in optB88-vdW and 0.29 (25%) in RPBE. In rev-vdW-DF2, all of them were too strong. RPBE's error is mostly that of NH₃ and two alkanes, which it binds too weakly or not at all. In rev-vdW-DF2, 7 differences between them of over 0.2 eV (0.61 on average) were 25% off, and 100% had the right sign. So rev-vdW-DF2 missed our pass mark (0.2 eV and 25%, with differences under 50% off and 85% right in sign). Trends between faces are barely tested. No measured case had a halogen, a precursor or a large ligand, or was on Mo or a compound."], "this_network": {"fragments": 71, "steps": {"with a saddle": 138, "with no saddle on their lowest proposed path": 2, "with an estimated top": 1}, "layers": 17}, "how_steps_are_given": "Each functional's list is the reaction energy and the barrier (electronic, in eV), and log10 of the rate constant per second at 200, 300 and 400 °C. All are for the bare face, and count from reactants that lie apart, so crowding changes them. A rate is the constant times each reactant's coverage, and a landing's is for one site at its dose's pressure. The bonds and the prefactor are rev-vdW-DF2's, and the prefactor goes with the electronic barrier at 300 °C. The lists of fastest steps rank only scissions, chosen transfers and desorption, and not additions or most other reverse steps, which may be faster.", "cycle": {"simulation": "rev-vdW-DF2's at 300 °C", "outcome": "self-limited growth", "its last cycle's balance for each Ni atom, to two figures, without traces but with side reactions, which an endless supply of gas can make huge": "Ni(acac)2(g) + 6.9 O2(g) → Ni(s) + 7.1 CO2(g) + 2.9 CO(g) + 6.4 H2(g) + 0.63 H2O(g)", "route": "One closed route along that cycle's net flows, for one unit of Ni. Others run beside it, so its net reaction needn't be the balance. On balance this route takes up no NH3.", "net": {"reaction": "Ni(acac)2(g) + 8 O2(g) → Ni(s) + 10 CO2(g) + 7 H2(g)", "electronic energy, and free energy at 200, 300 and 400 °C with each gas at 1 bar, in eV": {"rev-vdW-DF2": [-30.12, -35.82, -36.76, -37.72], "r²SCAN+rVV10": [-28.91, -34.61, -35.55, -36.51], "optB88-vdW": [-30.23, -35.92, -36.86, -37.83], "RPBE": [-30.44, -36.13, -37.08, -38.04]}, "agreement": "The functionals agree on the sign at 300 °C, where they differ by up to 1.53 eV, or 4% of its mean size.", "by_other_methods": {"about": "Enthalpy at 298 K, partly from measurement. The gases and the solid's free atoms are in each method, in Gaussians, with rev-vdW-DF2's vibrations. The atoms condense by their elements' measured enthalpies of sublimation (CRC Handbook, 2000), and a compound forms from its elements in rev-vdW-DF2. It has no spin–orbit coupling, whose lowering of a heavy atom would put deposition further downhill. No rate or simulation uses it. Against the tabulated enthalpies of 12 reductions of gaseous halides and oxides by H₂, the mean absolute error was 0.46 eV (20% of the mean size) in ωB97M-V, 0.55 (23%) in ωB97M(2) and 0.35 (15%) in CCSD(T). So ωB97M-V missed our pass mark (0.5 eV and 15%). On the 26 reactions by which the slabs' methods were checked, the mean absolute error was 0.72 eV (21% of the mean size) in ωB97M-V, 0.85 (25%) in ωB97M(2) and 0.32 (9.4%) in CCSD(T). On the 3 that burn ligands, the mean absolute error was 1.68 eV (2.7% of the mean size) in ωB97M-V, 1.68 (2.7%) in ωB97M(2) and 0.32 (2.1%) in CCSD(T) (on the 1 that gave a value). No scored case had Rh or Ir. The double hybrid ωB97M(2) can break down on Ni and Co complexes: it gives 4.0 eV for Ni(CO)4 → Ni + 4 CO, over twice CCSD(T)'s 1.9. No scored case had Co.", "enthalpy_at_25_°C_eV": {"CCSD(T)": -32.69, "ωB97M-V": -32.2, "ωB97M(2)": -32.04}}}, "doses": [{"dose": "Ni(acac)2", "sum": "Ni(acac)2(g) + 4 O* → Ni(s) + 4 CO2(g) + 7 H2(g) + 3 C2*", "steps": [{"step": "Ni(acac)2(g) → Ni(acac)2*", "rev-vdW-DF2": [-2.17, 0.0, 3.7, 3.7, 3.6], "r²SCAN+rVV10": [-2.93, 0.0, 3.7, 3.7, 3.6], "optB88-vdW": [-2.18, 0.0, 3.7, 3.7, 3.6], "RPBE": [1.53, 1.53, -20.2, -17.4, -15.4]}, {"step": "Ni(acac)2* → Ni(CH3C(O)CHC(CH2)O)(acac)* + H*", "rev-vdW-DF2": [-0.3, 0.44, 10.3, 10.9, 11.4], "r²SCAN+rVV10": [-0.62, 0.17, 13.0, 13.1, 13.1], "optB88-vdW": [-0.28, 0.49, 9.8, 10.5, 11.0], "RPBE": [-0.27, 0.43, 10.5, 11.1, 11.5], "bonds_at_the_saddle": "C–H 1.45 Å", "log10_prefactor": 14.8}, {"step": "Ni(CH3C(O)CHC(CH2)O)(acac)* → Ni(acac)* + CH3C(O)CHC(CH2)O*", "rev-vdW-DF2": [0.56, 0.98, 3.1, 5.0, 6.2], "r²SCAN+rVV10": [0.72, 1.06, 2.3, 4.2, 5.6], "optB88-vdW": [0.54, 0.96, 3.4, 5.2, 6.4], "RPBE": [-0.55, 0.63, 6.8, 8.0, 8.8], "bonds_at_the_saddle": "Ni–O 2.53 Å", "log10_prefactor": 13.6}, {"step": "Ni(acac)* → Ni(CH3C(O)CHC(CH2)O)* + H*", "rev-vdW-DF2": [-0.26, 0.46, 8.8, 9.4, 9.8], "r²SCAN+rVV10": [-0.41, 0.36, 9.8, 10.2, 10.5], "optB88-vdW": [-0.16, 0.6, 7.3, 8.1, 8.7], "RPBE": [0.6, 1.32, -0.3, 1.8, 3.3], "bonds_at_the_saddle": "C–H 1.45 Å", "log10_prefactor": 13.4}, {"step": "Ni(CH3C(O)CHC(CH2)O)* → Ni* + CH3C(O)CHC(CH2)O*", "rev-vdW-DF2": [0.57, 0.85, 4.1, 5.7, 6.8], "r²SCAN+rVV10": [0.6, 0.94, 3.2, 4.9, 6.1], "optB88-vdW": [0.65, 0.84, 4.2, 5.8, 6.8], "RPBE": [0.79, 0.92, 3.3, 5.0, 6.2], "bonds_at_the_saddle": "Ni–O 2.52 Å", "log10_prefactor": 13.1}, {"step": "CH3C(O)CHC(CH2)O* → CH2C(O)CHC(CH2)O* + H*", "times": "2", "rev-vdW-DF2": [-0.03, 0.59, 7.7, 8.6, 9.2], "r²SCAN+rVV10": [-0.01, 0.77, 5.8, 7.0, 7.9], "optB88-vdW": [0.06, 0.66, 7.0, 8.0, 8.7], "RPBE": [0.25, 0.73, 6.3, 7.4, 8.2], "bonds_at_the_saddle": "C–H 1.47 Å", "log10_prefactor": 13.8}, {"step": "CH2C(O)CHC(CH2)O* → CH2C(O)CHCO* + CH2*", "times": "2", "rev-vdW-DF2": [0.37, 0.98, 4.1, 5.8, 7.0], "r²SCAN+rVV10": [0.48, 1.06, 3.2, 5.1, 6.4], "optB88-vdW": [0.49, 1.02, 3.7, 5.4, 6.7], "RPBE": [0.43, 0.96, 4.3, 5.9, 7.1], "bonds_at_the_saddle": "C–C 2.04 Å", "log10_prefactor": 14.4}, {"step": "CH2C(O)CHCO* → CH2C(CH)O* + CO*", "times": "2", "rev-vdW-DF2": [-0.39, 0.61, 7.4, 8.5, 9.2], "r²SCAN+rVV10": [-0.12, 0.84, 4.9, 6.4, 7.5], "optB88-vdW": [-0.4, 0.62, 7.3, 8.4, 9.2], "RPBE": [-0.54, 0.52, 8.3, 9.2, 9.9], "bonds_at_the_saddle": "C–C 1.86 Å", "log10_prefactor": 13.8}, {"step": "CH2C(CH)O* → CH2CO* + CH*", "times": "2", "rev-vdW-DF2": [-0.19, 0.53, 8.0, 9.0, 9.7], "r²SCAN+rVV10": [0.01, 0.6, 7.3, 8.4, 9.2], "optB88-vdW": [-0.16, 0.54, 7.9, 8.9, 9.6], "RPBE": [-0.27, 0.49, 8.5, 9.4, 10.0], "bonds_at_the_saddle": "C–C 1.92 Å", "log10_prefactor": 13.7}, {"step": "CH2CO* → CO* + CH2*", "times": "2", "rev-vdW-DF2": [-0.88, 0.31, 10.5, 11.0, 11.4], "r²SCAN+rVV10": [-0.68, 0.43, 9.3, 10.0, 10.5], "optB88-vdW": [-0.85, 0.35, 10.2, 10.7, 11.1], "RPBE": [-0.93, 0.26, 11.1, 11.5, 11.8], "bonds_at_the_saddle": "C–C 1.73 Å", "log10_prefactor": 13.8}, {"step": "CO* + O* → CO2*", "times": "4", "rev-vdW-DF2": [1.13, 1.62, -3.8, -0.8, 1.4], "r²SCAN+rVV10": [1.22, 1.52, -2.7, 0.1, 2.1], "optB88-vdW": [1.07, 1.62, -3.7, -0.7, 1.4], "RPBE": [0.49, 1.59, -3.4, -0.5, 1.6], "bonds_at_the_saddle": "O–C 1.59 Å", "log10_prefactor": 13.5}, {"step": "CO2* → CO2(g)", "times": "4", "rev-vdW-DF2": [0.15, 0.15, 12.5, 12.6, 12.7], "r²SCAN+rVV10": [0.22, 0.22, 11.8, 12.0, 12.2], "optB88-vdW": [0.21, 0.21, 11.9, 12.1, 12.3], "RPBE": [-0.08, 0.0, 13.0, 13.1, 13.1], "log10_prefactor": 14.0}, {"step": "CH2* → CH* + H*", "times": "4", "rev-vdW-DF2": [-0.38, 0.29, 10.8, 11.2, 11.5], "r²SCAN+rVV10": [-0.29, 0.35, 10.0, 10.6, 11.0], "optB88-vdW": [-0.36, 0.31, 10.5, 10.9, 11.3], "RPBE": [-0.33, 0.32, 10.4, 10.9, 11.3], "bonds_at_the_saddle": "C–H 1.67 Å", "log10_prefactor": 13.7}, {"step": "2 CH* → C2H2*", "times": "3", "rev-vdW-DF2": [-0.32, 0.75, 5.0, 6.5, 7.4], "r²SCAN+rVV10": [-0.52, 0.66, 6.0, 7.3, 8.1], "optB88-vdW": [-0.28, 0.78, 4.6, 6.1, 7.2], "RPBE": [-0.31, 0.78, 4.7, 6.2, 7.2], "bonds_at_the_saddle": "C–C 1.90 Å", "log10_prefactor": 13.0}, {"step": "C2H2* → CHC* + H*", "times": "3", "rev-vdW-DF2": [0.31, 1.13, 2.9, 4.8, 6.1], "r²SCAN+rVV10": [0.29, 1.13, 2.9, 4.8, 6.2], "optB88-vdW": [0.34, 1.17, 2.4, 4.4, 5.8], "RPBE": [0.39, 1.24, 1.7, 3.9, 5.3], "bonds_at_the_saddle": "C–H 1.77 Å", "log10_prefactor": 14.7}, {"step": "CHC* → C2* + H*", "times": "3", "rev-vdW-DF2": [0.51, 1.3, 1.0, 3.1, 4.7], "r²SCAN+rVV10": [0.42, 1.28, 1.2, 3.3, 4.8], "optB88-vdW": [0.53, 1.35, 0.4, 2.6, 4.2], "RPBE": [0.57, 1.35, 0.4, 2.7, 4.3], "bonds_at_the_saddle": "C–H 1.46 Å", "log10_prefactor": 14.5}, {"step": "2 H* → H2*, with no saddle by assumption", "times": "7", "note": "Many starts of H2* fell apart as they relaxed on the learned potential PET-MAD, so the simulation lets it split and rejoin with no saddle, beside any path that has one. DFT didn't test that.", "reaction_energy_eV": {"rev-vdW-DF2": 0.82, "r²SCAN+rVV10": 0.85, "optB88-vdW": 0.79, "RPBE": 0.76}}, {"step": "H2* → H2(g)", "times": "7", "rev-vdW-DF2": [0.26, 0.26, 11.8, 12.2, 12.4], "r²SCAN+rVV10": [0.35, 0.35, 10.9, 11.4, 11.7], "optB88-vdW": [0.2, 0.2, 12.5, 12.7, 12.9], "RPBE": [0.0, 0.0, 13.0, 13.1, 13.1], "log10_prefactor": 14.4}, {"step": "Ni* → Ni(s)", "reaction_energy_eV": {"rev-vdW-DF2": -1.17, "r²SCAN+rVV10": -1.26, "optB88-vdW": -1.11, "RPBE": -1.05}}]}, {"dose": "O2", "sum": "8 O2(g) + 3 C2* → 6 CO2(g) + 4 O*", "steps": [{"step": "O2(g) → O2*", "times": "8", "rev-vdW-DF2": [-1.67, 0.0, 5.2, 5.1, 5.1], "r²SCAN+rVV10": [-1.82, 0.0, 5.2, 5.1, 5.1], "optB88-vdW": [-1.73, 0.0, 5.2, 5.1, 5.1], "RPBE": [-0.91, 0.0, 5.2, 5.1, 5.1]}, {"step": "O2* → 2 O*, with no saddle by assumption", "times": "8", "note": "Many starts of O2* fell apart as they relaxed on the learned potential PET-MAD, so the simulation lets it split and rejoin with no saddle, beside any path that has one. DFT didn't test that.", "reaction_energy_eV": {"rev-vdW-DF2": -3.28, "r²SCAN+rVV10": -3.46, "optB88-vdW": -3.27, "RPBE": -3.09}}, {"step": "C2* + O* → CCO*", "times": "3", "rev-vdW-DF2": [-0.54, 1.76, -5.3, -2.1, 0.2], "r²SCAN+rVV10": [-0.28, 1.91, -7.0, -3.5, -1.0], "optB88-vdW": [-0.6, 1.76, -5.4, -2.1, 0.2], "RPBE": [-1.0, 1.76, -5.4, -2.1, 0.2], "bonds_at_the_saddle": "C–O 1.77 Å", "log10_prefactor": 13.4}, {"step": "CCO* → CO* + C*", "times": "3", "rev-vdW-DF2": [-0.28, 0.92, 3.3, 4.9, 6.0], "r²SCAN+rVV10": [-0.11, 1.04, 2.0, 3.9, 5.1], "optB88-vdW": [-0.22, 0.98, 2.6, 4.3, 5.5], "RPBE": [0.0, 1.12, 1.1, 3.1, 4.5], "bonds_at_the_saddle": "C–C 1.82 Å", "log10_prefactor": 13.0}, {"step": "C* + O* → CO*", "times": "3", "rev-vdW-DF2": [-1.17, 1.65, -4.0, -1.0, 1.2], "r²SCAN+rVV10": [-1.05, 1.74, -5.0, -1.8, 0.5], "optB88-vdW": [-1.19, 1.65, -4.0, -1.0, 1.2], "RPBE": [-1.51, 1.6, -3.4, -0.5, 1.6], "bonds_at_the_saddle": "C–O 1.83 Å", "log10_prefactor": 13.6}, {"step": "CO* + O* → CO2*", "times": "6", "values": "as above"}, {"step": "CO2* → CO2(g)", "times": "6", "values": "as above"}]}]}, "competing_reactions": {"fastest_steps_of_each_reactant_and_ligand": {"Ni(acac)2*": [{"step": "Ni(acac)2* → Ni(CH3C(O)CHC(CH2)O)(acac)* + H*", "values": "as above"}, {"step": "Ni(acac)2* → Ni(acac)* + acac*", "note": "Its lowest proposed path only rose, with no saddle, so the barrier is a lower bound for that path.", "rev-vdW-DF2": [0.31, 0.6, 7.4, 8.6, 9.4], "r²SCAN+rVV10": [0.21, 0.39, 9.7, 10.5, 11.1], "optB88-vdW": [0.26, 0.52, 8.3, 9.3, 10.0], "RPBE": [-0.87, 0.25, 11.2, 11.7, 12.1], "log10_prefactor": 13.9}, {"step": "Ni(acac)2* + O* → Ni(CH3C(O)CHC(CH2)O)(acac)* + OH*", "rev-vdW-DF2": [-0.08, 0.85, 5.6, 7.0, 8.0], "r²SCAN+rVV10": [-0.58, 0.44, 10.0, 10.6, 11.0], "optB88-vdW": [-0.09, 0.79, 6.2, 7.5, 8.4], "RPBE": [-0.09, 0.69, 7.3, 8.4, 9.2], "bonds_at_the_saddle": "C–H 1.48 Å, H–O 1.14 Å", "log10_prefactor": 14.5}, {"step": "Ni(acac)2* → Ni(acac)2(g)", "rev-vdW-DF2": [2.17, 2.17, -2.7, 1.5, 4.3], "r²SCAN+rVV10": [2.93, 2.93, -10.7, -5.2, -1.3], "optB88-vdW": [2.18, 2.18, -2.7, 1.4, 4.3], "RPBE": [-1.53, 0.0, 13.0, 13.1, 13.1], "log10_prefactor": 20.6}], "O2*": [{"step": "O2* → 2 O*", "rev-vdW-DF2": [-3.28, 0.04, 12.4, 12.4, 12.5], "r²SCAN+rVV10": [-3.46, 0.01, 12.7, 12.7, 12.7], "optB88-vdW": [-3.27, 0.04, 12.3, 12.4, 12.4], "RPBE": [-3.09, 0.07, 12.0, 12.1, 12.2], "bonds_at_the_saddle": "O–O 1.51 Å", "log10_prefactor": 12.7}, {"step": "O2* → O2(g)", "rev-vdW-DF2": [1.67, 1.67, -0.8, 2.2, 4.2], "r²SCAN+rVV10": [1.82, 1.82, -2.5, 0.8, 3.1], "optB88-vdW": [1.73, 1.73, -1.4, 1.7, 3.8], "RPBE": [0.91, 0.91, 7.3, 8.9, 10.0], "log10_prefactor": 16.9}], "NH3*": [{"step": "NH3* → NH3(g)", "rev-vdW-DF2": [0.98, 0.98, 5.8, 7.3, 8.4], "r²SCAN+rVV10": [1.05, 1.05, 5.0, 6.7, 7.9], "optB88-vdW": [0.99, 0.99, 5.7, 7.3, 8.4], "RPBE": [0.47, 0.47, 11.1, 11.8, 12.2], "log10_prefactor": 15.9}, {"step": "NH3* + N* → NH2* + NH*", "rev-vdW-DF2": [-0.27, 0.93, 3.7, 5.1, 6.2], "r²SCAN+rVV10": [-0.42, 0.9, 4.0, 5.3, 6.3], "optB88-vdW": [-0.25, 0.94, 3.6, 5.1, 6.1], "RPBE": [-0.13, 0.98, 3.1, 4.7, 5.7], "bonds_at_the_saddle": "N–H 1.16 Å, N–H 1.55 Å", "log10_prefactor": 13.3}, {"step": "NH3* + O* → NH2* + OH*", "rev-vdW-DF2": [0.24, 1.02, 3.0, 4.7, 5.9], "r²SCAN+rVV10": [-0.02, 0.79, 5.3, 6.7, 7.6], "optB88-vdW": [0.25, 1.0, 3.1, 4.8, 6.1], "RPBE": [0.4, 1.07, 2.4, 4.3, 5.6], "bonds_at_the_saddle": "N–H 2.39 Å, H–O 0.98 Å", "log10_prefactor": 13.6}, {"step": "NH3* → NH2* + H*", "rev-vdW-DF2": [0.02, 1.26, 0.5, 2.5, 4.0], "r²SCAN+rVV10": [-0.06, 1.28, 0.3, 2.4, 3.9], "optB88-vdW": [0.07, 1.32, -0.2, 2.0, 3.5], "RPBE": [0.22, 1.45, -1.5, 0.9, 2.6], "bonds_at_the_saddle": "N–H 1.50 Å", "log10_prefactor": 13.6}], "acac*": [{"step": "acac* → CH3C(O)CHC(CH2)O* + H*", "rev-vdW-DF2": [-0.05, 0.72, 7.3, 8.4, 9.2], "r²SCAN+rVV10": [-0.11, 0.85, 5.8, 7.2, 8.2], "optB88-vdW": [0.0, 0.74, 7.0, 8.2, 9.0], "RPBE": [0.05, 0.65, 7.9, 8.9, 9.7], "bonds_at_the_saddle": "C–H 1.47 Å", "log10_prefactor": 14.7}, {"step": "acac* + O* → CH3C(O)CHC(CH2)O* + OH*", "note": "Its lowest proposed path had no saddle. Any further barrier is the height of a pose on that path over the lowest one.", "rev-vdW-DF2": [0.17, 0.99, 3.4, 5.2, 6.5], "r²SCAN+rVV10": [-0.08, 0.99, 3.4, 5.2, 6.5], "optB88-vdW": [0.19, 0.96, 3.8, 5.5, 6.7], "RPBE": [0.23, 0.95, 3.9, 5.6, 6.8], "log10_prefactor": 13.9}, {"step": "acac* + NH3* → Hacac* + NH2*", "rev-vdW-DF2": [0.49, 0.98, 3.1, 4.7, 5.8], "r²SCAN+rVV10": [0.65, 0.98, 3.1, 4.6, 5.7], "optB88-vdW": [0.51, 1.01, 2.8, 4.4, 5.5], "RPBE": [0.5, 1.08, 2.0, 3.7, 5.0], "bonds_at_the_saddle": "N–H 1.49 Å, O–H 1.10 Å", "log10_prefactor": 13.3}]}, "the_precursor_alone": {"about": "One dose and purge of the precursor on the clean face at 400 °C, in rev-vdW-DF2's simulation.", "gases_given_off_less_taken_up_per_nm2": {"H2(g)": 11, "CO(g)": 6.3, "Ni(acac)2(g)": -1.6, "CH2CO(g)": 0.056}, "left_on_each_nm2": {"C2*": 4.7, "C*": 0.093}, "one_of_its_routes": "Ni(acac)2(g) → Ni(s) + 4 CO(g) + 7 H2(g) + 3 C2*", "steps": [{"step": "Ni(acac)2(g) → Ni(acac)2*", "values": "as above"}, {"step": "Ni(acac)2* → Ni(CH3C(O)CHC(CH2)O)(acac)* + H*", "values": "as above"}, {"step": "Ni(CH3C(O)CHC(CH2)O)(acac)* → Ni(acac)* + CH3C(O)CHC(CH2)O*", "values": "as above"}, {"step": "Ni(acac)* → Ni(CH3C(O)CHC(CH2)O)* + H*", "values": "as above"}, {"step": "Ni(CH3C(O)CHC(CH2)O)* → Ni* + CH3C(O)CHC(CH2)O*", "values": "as above"}, {"step": "CH3C(O)CHC(CH2)O* → CH2C(O)CHC(CH2)O* + H*", "times": "2", "values": "as above"}, {"step": "CH2C(O)CHC(CH2)O* → CH2C(O)CHCO* + CH2*", "times": "2", "values": "as above"}, {"step": "CH2C(O)CHCO* → CH2C(CH)O* + CO*", "times": "2", "values": "as above"}, {"step": "CH2C(CH)O* → CH2CO* + CH*", "times": "2", "values": "as above"}, {"step": "CH2CO* → CHCO* + H*", "times": "2", "rev-vdW-DF2": [-0.42, 0.43, 10.0, 10.6, 11.0], "r²SCAN+rVV10": [-0.39, 0.49, 9.4, 10.1, 10.6], "optB88-vdW": [-0.33, 0.55, 8.8, 9.6, 10.2], "RPBE": [-0.35, 0.49, 9.4, 10.0, 10.5], "bonds_at_the_saddle": "C–H 1.39 Å", "log10_prefactor": 14.4}, {"step": "CHCO* → CO* + CH*", "times": "2", "rev-vdW-DF2": [-0.83, 0.31, 10.2, 10.8, 11.2], "r²SCAN+rVV10": [-0.58, 0.49, 8.3, 9.2, 9.8], "optB88-vdW": [-0.88, 0.3, 10.3, 10.9, 11.2], "RPBE": [-0.91, 0.24, 10.9, 11.4, 11.7], "bonds_at_the_saddle": "C–C 1.80 Å", "log10_prefactor": 13.5}, {"step": "CO* → CO(g)", "times": "4", "rev-vdW-DF2": [2.01, 2.01, -4.7, -1.1, 1.4], "r²SCAN+rVV10": [2.03, 2.03, -4.9, -1.3, 1.2], "optB88-vdW": [1.93, 1.93, -3.9, -0.4, 2.0], "RPBE": [1.48, 1.48, 1.0, 3.6, 5.4], "log10_prefactor": 16.5}, {"step": "CH2* → CH* + H*", "times": "2", "values": "as above"}, {"step": "2 CH* → C2H2*", "times": "3", "values": "as above"}, {"step": "C2H2* → CHC* + H*", "times": "3", "values": "as above"}, {"step": "CHC* → C2* + H*", "times": "3", "values": "as above"}, {"step": "2 H* → H2*, with no saddle by assumption", "times": "7", "values": "as above"}, {"step": "H2* → H2(g)", "times": "7", "values": "as above"}, {"step": "Ni* → Ni(s)", "values": "as above"}]}, "by_thermodynamics": {"about": "Each reactant's most favourable overall reaction by itself or with the film, whatever its rate, among the calculated solids and this network's gases, by rev-vdW-DF2's free energy at 300 °C.", "Ni(acac)2": {"reaction": "Ni(acac)2(g) → Ni(s) + 9/2 C(s) + 2 CO2(g) + 7/2 CH4(g)", "electronic energy, and free energy at 200, 300 and 400 °C with each gas at 1 bar, in eV": {"rev-vdW-DF2": [-2.75, -5.83, -6.41, -6.97], "r²SCAN+rVV10": [-2.54, -5.63, -6.2, -6.77], "optB88-vdW": [-2.71, -5.79, -6.37, -6.93], "RPBE": [-3.05, -6.14, -6.71, -7.27]}, "agreement": "The functionals agree on the sign at 300 °C, where they differ by up to 0.51 eV, or 8% of its mean size."}, "O2": {"reaction": "2 Ni(s) + O2(g) → 2 NiO(s)", "electronic energy, and free energy at 200, 300 and 400 °C with each gas at 1 bar, in eV": {"rev-vdW-DF2": [-2.99, -2.14, -1.96, -1.79], "r²SCAN+rVV10": [-5.02, -4.16, -3.99, -3.82], "optB88-vdW": [-3.4, -2.54, -2.37, -2.2], "RPBE": [-2.08, -1.22, -1.05, -0.88]}, "agreement": "The functionals agree on the sign at 300 °C, where they differ by up to 2.94 eV, or 126% of its mean size."}, "NH3": {"reaction": "NH3(g) → 3/2 H2(g) + 1/2 N2(g)", "electronic energy, and free energy at 200, 300 and 400 °C with each gas at 1 bar, in eV": {"rev-vdW-DF2": [0.84, -0.01, -0.12, -0.24], "r²SCAN+rVV10": [0.99, 0.14, 0.03, -0.09], "optB88-vdW": [0.77, -0.08, -0.19, -0.31], "RPBE": [0.8, -0.05, -0.16, -0.28]}, "agreement": "The functionals disagree on the sign at 300 °C, where they differ by up to 0.22 eV, or 176% of its mean size."}}, "decomposition_in_the_gas": {"method": "Single points in Gaussian bases in our DFT code, on PBE0-D3(BJ) structures, for the single steps that a search with the learned potential OrbMol-v2 found likeliest. Saddles have transition-state theory's rates, and bonds that break without one a ceiling, from rejoining at every collision. The rates are for 10 Pa of the vapour in 100 Pa of N2, and are forward ones alone, so less is lost where the products rejoin. Surfaces, chains and routes of several steps aren't counted, and can be far faster. Against 5 measured rates of silanes' and aluminium alkyls' eliminations at high pressure, the rates were off by a mean factor of 18.1 in ωB97M-V, 19.8 in PBE0-D3(BJ) and 86.0 in r²SCAN-D4. As free-energy barriers, in ωB97M-V, 8 differences between them of over 0.2 eV (0.68 on average) were 29% off, and 100% had the right sign. So ωB97M-V missed our pass mark (tenfold, with differences under 50% off and 85% right in sign). No transition metal's rate was checked, nor the slowing at low pressure. These rates aren't in the simulation.", "Ni(acac)2": {"fastest_at_400_°C": "Ni(acac)2 → Ni(acac)(CH3) + CH3C(O)CHCO", "doubts": ["Some of these results are doubtful; see the notes after them."], "log10 of a ceiling on the calculated channels' forward rate per second at 200, 300 and 400 °C": {"ωB97M-V": [-10.2, -6.0, -3.0], "PBE0-D3(BJ)": [-9.4, -5.3, -2.4], "r²SCAN-D4": [-10.0, -4.3, -0.3], "ωB97M(2)": [-12.4, -6.2, -1.9], "CCSD(T)": [-10.5, -4.7, -0.6]}, "notes_on_the_results": {"doubts": ["The fastest channel, Ni(acac)2 → Ni(acac)(CH3) + CH3C(O)CHCO, needs a change of spin, so its real rate may be lower by many powers of ten.", "ωB97M-V's barrier of Ni(acac)2 → Ni(acac)(CH3) + CH3C(O)CHCO is 31 kJ/mol above CCSD(T)'s 192 (both electronic), so the main value is unsure."]}}, "O2": {"fastest_at_400_°C": "O2 → 2 O", "log10 of a ceiling on the calculated channels' forward rate per second at 200, 300 and 400 °C": {"ωB97M-V": [-48.3, -38.7, -32.0], "PBE0-D3(BJ)": [-49.1, -39.4, -32.5], "r²SCAN-D4": [-51.4, -41.2, -34.1], "ωB97M(2)": [-47.9, -38.4, -31.7], "CCSD(T)": [-45.8, -36.6, -30.2]}}, "NH3": {"fastest_at_400_°C": "NH3 → NH2 + H", "log10 of a ceiling on the calculated channels' forward rate per second at 200, 300 and 400 °C": {"ωB97M-V": [-38.2, -29.6, -23.6], "PBE0-D3(BJ)": [-36.8, -28.6, -22.7], "r²SCAN-D4": [-36.3, -28.1, -22.3], "ωB97M(2)": [-38.4, -29.8, -23.8], "CCSD(T)": [-37.9, -29.4, -23.5]}}}}, "simulated_growth": {"about": "Simulated every 25 °C. Growth is the metal's atoms a nm² in the last cycle, and counts from 0.15. It's unlimited, as in chemical vapour deposition, if it's over 30 or if a dose of the precursor by itself still deposits over a quarter as much after 200 to 1,900 s of it, on the shared steps, which lack any traps or routes that this cycle's add. That deposit may then still be changing, by tenfold or more. What one reactant deposits otherwise is named at about that share, and etching is a net loss of the metal. Such rates assume an endless supply of gas. Self-limited growth needn't be saturated, since the cycle may clear the residues that stop a reactant by itself. A window is where growth is self-limited, the metal's share of the deposit is within 9 at.% of the film's, the precursor doesn't go on depositing with its residues, and no foreign solid is named. One is named only if it's favoured at the end of every dose (in unlimited growth, of the precursor's), among the elements and the incomplete set of compounds, nearly all binary, that were calculated. The face also has to hold over one atom a nm² of each of its foreign elements, even if only in whole ligands, so a solid may be favoured within a window too. Of several, the one that gains most for each of its atoms is named, though another may be more stable. All four functionals put every checked deposition from a halide, a carbonyl or RuO4 too far uphill, by about half of its enthalpy's mean size, so a lack of growth, or etching, may be false even where they agree.", "doubt": "With no Hubbard U, rev-vdW-DF2 forms NiO from its elements with a static energy of -1.50 eV, 40% less in size than r²SCAN+rVV10's -2.51, so it may miss an oxide. The precursor's carbon has no sink in the model's main runs, so any that stays shuts the face, and limits the growth by assumption. A lack of deposition by the precursor alone, or a window's upper end, is therefore no sign that it's stable. In the other limit, if its carbon can also become graphite with no barrier, which may be too easy, the precursor alone first goes on depositing at 225 °C in rev-vdW-DF2. Only bare C atoms and chains become graphite, so any other fragments can jam the face, and delay that by over 100 K. NiO leaves as fast as its vapour pressure in the model allows at 550 to 650 °C in RPBE. That rate is an upper bound, and the pressure can be several powers of ten off, so any etching, onset or end of growth there is unsure. Near or below the simulated amounts of O*, DFT's layers rebuild the face or react, so their saturation is unsure, and a real face may go on reacting.", "rev-vdW-DF2": {"outcomes": {"50 to 100 °C": "no growth of Ni, with solid C favoured", "125 °C": "no growth of Ni, with solid NiO favoured", "150 °C": "no growth of Ni, with solid C favoured", "175 to 650 °C": "self-limited growth"}, "°C": [100, 150, 200, 250, 300, 350, 400], "Ni in a cycle": [0, 0.15, 1.3, 1.5, 1.8, 2.2, 2.4], "Ni from the precursor alone, with no sink for its carbon": [0, 0, 0, 0, 0, 0, 0], "Ni from the precursor alone, if its residues can form solids, and its carbon graphite, with no barrier": [0, 0, 0.069, 2.1, 30, 280, 1900], "still_changing_in_the_last_cycle": "150 °C", "earlier_cycles_that_did_grow_where_the_last_doesn't,_if_ten_or_more": {"150 °C": 90}, "C left in broken ligands by its first dose": [9.5, 9.5, 9.4, 9.0, 9.5, 9.5, 9.5], "at_150_°C_where_the_cycles_give_no_growth": {"left_on_each_nm2": {"O*": 9.5, "NiO(acac)*": 1.8}, "most_limiting_step": "CO* + O* → CO2*, in the dose and purge of O2. Its barrier on the bare face is 1.62 eV. Made ten times faster both ways, it raises the growth a few cycles later from 0.15 to 1.3, the most of 25 tried that pile up no residue. Over the last 20 of 200 more cycles the mean growth is 1.2 with that haste, and 0.15 without."}}, "r²SCAN+rVV10": {"outcomes": {"50 to 150 °C": "no growth of Ni, with solid NiO favoured", "175 °C": "self-limited growth, with solid NiO favoured", "200 to 650 °C": "self-limited growth"}, "°C": [100, 150, 200, 250, 300, 350, 400], "Ni in a cycle": [0, 0, 1.5, 1.6, 1.6, 1.6, 1.7], "Ni from the precursor alone, with no sink for its carbon": [0, 0, 0, 0, 0, 0, 0], "Ni from the precursor alone, if its residues can form solids, and its carbon graphite, with no barrier": [0, 0.014, 0.41, 8.4, 110, 990, 6300], "C left in broken ligands by its first dose": [8.1, 9.5, 9.5, 9.5, 9.5, 9.5, 9.5], "at_150_°C_where_the_cycles_give_no_growth": {"left_on_each_nm2": {"O*": 12, "NiO(acac)*": 2.0}, "most_limiting_step": "Ni(CH3C(O)CHC(CH2)O)* → Ni* + CH3C(O)CHC(CH2)O*, in the dose and purge of Ni(acac)2. Its barrier on the bare face is 0.94 eV. Made ten times faster both ways, it raises the growth a few cycles later from 1.9e-05 to 9e-05, the most of 28 tried that pile up no residue. Over the last 20 of 200 more cycles the mean growth is 9.6e-05 with that haste, and 2.5e-05 without. It makes a bare adatom, which real growth may not need."}}, "optB88-vdW": {"outcomes": {"50 °C": "no growth of Ni, with solid NiO favoured", "75 to 100 °C": "no growth of Ni, with solid C favoured", "125 °C": "no growth of Ni, with solid NiO favoured", "150 °C": "no growth of Ni, with solid C favoured", "175 to 650 °C": "self-limited growth"}, "°C": [100, 150, 200, 250, 300, 350, 400], "Ni in a cycle": [0, 0.038, 1.3, 1.8, 1.9, 2.3, 2.5], "Ni from the precursor alone, with no sink for its carbon": [0, 0, 0, 0, 0, 0, 0], "Ni from the precursor alone, if its residues can form solids, and its carbon graphite, with no barrier": [0, 0.018, 0.35, 8.0, 100, 850, 5300], "C left in broken ligands by its first dose": [9.7, 9.5, 9.4, 9.4, 9.5, 9.5, 9.5], "at_150_°C_where_the_cycles_give_no_growth": {"left_on_each_nm2": {"O*": 9.5, "NiO(acac)*": 2.0}, "most_limiting_step": "Ni(CH3C(O)CHC(CH2)O)* → Ni* + CH3C(O)CHC(CH2)O*, in the dose and purge of Ni(acac)2. Its barrier on the bare face is 0.84 eV. Made ten times faster both ways, it raises the growth a few cycles later from 0.038 to 1.1, the most of 37 tried that pile up no residue. Over the last 20 of 200 more cycles the mean growth is 1.1 with that haste, and 0.038 without. It makes a bare adatom, which real growth may not need."}}, "RPBE": {"outcomes": {"50 to 200 °C": "no growth of Ni, with solid NiO favoured", "225 to 575 °C": "no growth of Ni", "600 to 650 °C": "etching"}, "°C": [100, 150, 200, 250, 300, 350, 400], "Ni in a cycle": [0, 0, 0, 0, 0, 0, 0], "Ni from the precursor alone, with no sink for its carbon": [0, 0, 0, 0, 0, 0, 0], "Ni from the precursor alone, if its residues can form solids, and its carbon graphite, with no barrier": [0, 0, 0, 0, 0, 0, 0], "C left in broken ligands by its first dose": [0, 0, 0, 0, 0, 0, 0], "at_400_°C_where_the_cycles_give_no_growth": {"left_on_each_nm2": {"O*": 5.2}}}, "rev-vdW-DF2, if every adsorbate crowds every other": {"50 to 275 °C": "no growth of Ni, with solid NiO favoured", "300 °C": "self-limited growth", "325 to 375 °C": "no growth of Ni", "400 to 650 °C": "self-limited growth"}}, "one_simulated_cycle": {"about": "Cycle 3 of rev-vdW-DF2's simulation at 300 °C, on each nm². Only the largest amounts are given.", "doses": [{"dose": "Ni(acac)2", "gases_given_off_less_taken_up": {"H2(g)": 11, "CO(g)": 5.0, "CO2(g)": 3.3, "Ni(acac)2(g)": -1.8, "H2O(g)": 0.74, "CH2CO(g)": 0.018}, "left_after_its_purge": {"O*": 4.0, "C2*": 3.3, "CHC*": 1.2}}, {"dose": "O2", "gases_given_off_less_taken_up": {"O2(g)": -12, "CO2(g)": 9.2, "H2O(g)": 0.35, "H2(g)": 0.25}, "left_after_its_purge": {"O*": 9.5}}, {"dose": "NH3", "gases_given_off_less_taken_up": {"H2O(g)": 0.014, "NH3(g)": -0.0092}, "left_after_its_purge": {"O*": 9.4}}]}, "simulated_window_up_to_400_°C": {"rev-vdW-DF2": "175 to 400 °C", "r²SCAN+rVV10": "200 to 400 °C", "optB88-vdW": "175 to 400 °C", "RPBE": "none", "agreement": "The functionals disagree on whether there is one.", "rev-vdW-DF2, if every adsorbate crowds every other": "300 and 400 °C", "what the precursor's own deposition leaves of each window if its carbon can also become graphite with no barrier": {"rev-vdW-DF2": "175 to 200 °C", "r²SCAN+rVV10": "none", "optB88-vdW": "175 °C"}, "caveat": "Within rev-vdW-DF2's window, a long dose of the precursor by itself favours solid C. It might go on decomposing on that solid, which the model can't show, so a real window may end far lower.", "solids_within_a_cycle": "At 300 °C rev-vdW-DF2 favours solid C after Ni(acac)2, by 0.96 eV an atom; and NiO after O2, by 0.41 eV an atom; and NiO after NH3, by 0.06 eV an atom. The model keeps such atoms on top, for another dose to remove, so a real film may be less pure, or that solid.", "self-limited growth, without the window's other conditions": {"rev-vdW-DF2": "175 to 400 °C", "r²SCAN+rVV10": "175 to 400 °C", "optB88-vdW": "175 to 400 °C", "RPBE": "none"}}}